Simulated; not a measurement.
{"film": "amorphous In–Ga–Zn oxide (In:Ga:Zn = 2:1:2)", "defect": "an oxygen vacancy", "method": "Plane-wave PAW DFT in VASP 6.6.1, with the potentials In_d, Ga_d_GW, Zn, O and H, at 450 eV, in a periodic amorphous cell of about 72 metal atoms, made self-consistent at the one k-point (¼, ¼, ¼). Each run begins with a rough one in PBEsol, which in a charged cell gives a BRMIX warning, as it starts from neutral atoms. Every run is a single point at a structure that r²SCAN relaxed in our DFT code, in a cell that a learned potential had quenched. A defect's structure is a minimum from a search about one site. It needn't be the lowest there, nor its charge the stable one. The cell has one defect for about 100 O, and a uniform background cancels any charge. Its O are matched to the perfect film's by the least movement, which also names any vacant site, and a distance from the defect is from the nearest of that site and its H. r²SCAN and LAK are meta-GGAs, and HSE06 is a screened hybrid. A shift is a core electron's binding energy, as XPS sees it, less its element's mean in the perfect cell. An initial-state shift has no hole, and is that of the depth of r²SCAN's 1s level, for the metals too. A shift with the hole comes from the cost in total energy of taking an electron from one atom's O 1s, In 3d, Ga 2p or Zn 2p shell and out of the cell, while the valence electrons relax, without spin, and the atoms and the other core electrons are held. That cost less the 1s level's depth is set against its mean over eight O, or two atoms of that metal, drawn at random from the perfect cell, and the difference is added to the initial-state shift. A defect's cell is aligned with the perfect one on the levels of the half of the atoms that lie furthest from the defect. The atoms described are any hydroxyl's O, the nearest metal to any H on metal and, where electrons are trapped, the nearby metal or pair of metals whose spheres gain most s electrons in r²SCAN. Beside an H, those must also match the metals that hold the electrons in our DFT code. If that leaves no O or no metal, the most changed one is added, which is that within 4 Å whose 1s level the defect moves most, up or down. In, Ga and Zn count as bonded to O within 2.65, 2.35 and 2.5 Å, and to H within 2.45, 2.2 and 2.25, and H to O within 1.3.", "film's_making": "The film is modelled by 7 cubic, periodic and stoichiometric cells of 161 atoms, with no surface and no hydrogen of their own. A learned potential cooled each from a melt, at 10 K/ps from 1,900 to 700 K, at no pressure. 1 more of this film's cells was dropped for beginning to crystallise. r²SCAN relaxed the cells to zero pressure, though a cube keeps a shear stress of about 1 GPa, and aged them: it put a vacancy (neutral, and +2) or a proton at each O, or a hydride beside each metal atom, relaxed, undid that and relaxed again, and kept any form that was over 0.04 eV lower with no O–O or metal–metal bond. A wider search can still find lower ones. A sputtered or ALD film isn't made so, and its structure may differ.", "known_errors": "An initial-state shift can have the wrong sign beside a defect: in our first 450 or so defects, r²SCAN's hole added 0.4 to 1.0 eV at a hydroxyl, and took 0.3 to 1.0 eV from a metal with trapped electrons, 0.2 ± 0.1 from a hydride's metal and 0.1 ± 0.2 from an O beside a vacancy. Beside a charged defect that was alone, with no free carriers, the shifts would be roughly 0.2 eV higher for each positive charge and lower for each negative one, which can be 100% of them, and that isn't added. The few drawn atoms leave the zero of the shifts with a hole unsure by about 0.04 eV, or 8% of a shift of 0.5 eV. In five defects' cells, a cutoff of 600 eV or four k-points moved r²SCAN's shifts by at most 0.01 eV, or 2% of their mean size. Between gases, such shifts were within about 5% of those of PySCF with all electrons, though each metal had only two or three gases. No larger cell was tried, and no second code has repeated a film.", "lab_check": "Against hydroxyls' measured O 1s shifts in eight crystalline hydroxides and oxyhydroxides, r²SCAN's were 14% (0.16 eV) off on average, mostly too small, which passes our bar of 25%. LAK's and HSE06's were 12% off. In amorphous InGaZnO₄, ZnGa₂O₄ and ZnAl₂O₄, seven separations of O 1s from a metal's line, less the same in that metal's own oxide, were 92% (0.23 eV) off in r²SCAN, which misses that bar, though the sources themselves scatter by 0.1 to 0.3 eV. The shifts of metal–metal bonds in GaSe and InSe had the right sign and were 33% too small, but are too few for a test. No shift at a vacancy or a hydride was checked.", "series": "XPS shifts: oxygen vacancies in amorphous In–Ga–Zn oxide (In:Ga:Zn = 2:1:2)", "cell": {"name": "cell 1, site 73", "atoms_with_no_defect": "In28 Ga14 Zn28 O91", "side_Å": 12.74, "film's_density_g/cm³": 6.03}, "charge": "0", "metals_about_the_vacant_site_in_the_perfect_film": "InGaZn", "atoms_within_4_Å_of_the_defect_or_described_below,_by_their_numbers_in_this_cell,_xyz_in_Å": "the vacant site: 0.00 0.00 0.00; Zn 63: 0.35 0.12 1.63; In 2: 1.44 0.51 -0.88; Ga 30: -1.43 1.78 -0.74; O 142: -2.53 0.39 -0.20; O 120: 0.29 2.36 -1.07; Zn 45: 1.64 -2.36 0.14; O 114: -0.82 -0.82 -2.64; O 83: -1.59 0.16 2.44; O 117: 0.84 1.97 2.24; O 104: 2.69 -1.23 -0.95; In 9: -2.69 -1.26 1.29; O 118: -1.92 -2.61 -0.05; In 5: -0.77 -2.75 -1.83; O 102: -1.65 3.01 0.68; O 77: 1.56 0.89 -3.03; O 100: 1.51 -0.37 3.17; Ga 37: 0.07 3.39 1.41; O 78: -2.05 1.77 -2.50; Zn 62: -2.59 1.81 2.01; O 122: 3.35 1.58 -0.89; O 81: 0.66 -3.80 -0.63; Ga 33: -2.62 -0.25 -2.90", "about_this_form": ["In r²SCAN this form's highest filled level lies 0.3 to 0.7 eV under the conduction edge. ", "Ga 30 gains under 0.2 e of Bader charge in our DFT code's r²SCAN, or a tenth of the two trapped electrons, so it isn't counted as sharing them."], "atoms": [{"line": "O 1s of atom 142", "is": "the most changed O within 4 Å", "neighbours_(and_how_many_O_each_metal_has)": "Ga at 1.85 Å (4 O), Ga at 1.93 Å (5 O), In at 2.23 Å (5 O)", "from_the_defect_Å": 2.57, "in_the_perfect_film": "Ga at 1.86 Å (5 O), Ga at 1.91 Å (5 O), In at 2.15 Å (5 O)", "moved_from_there_Å": 0.19, "initial-state_shift_in_r²SCAN_eV": 0.08, "of_which_the_change_from_the_perfect_film_eV": 0.47, "shift_with_the_hole_eV": {"r²SCAN": 0.05, "LAK": 0.04, "HSE06": 0.06}}, {"line": "In 3d of atom 2", "is": "a metal with a share of the trapped electrons", "neighbours": "O at 2.15, 2.19, 2.19 and 2.19 Å; nearest metal Zn at 2.76 Å", "from_the_defect_Å": 1.76, "in_the_perfect_film": "O at 2.08, 2.09, 2.10, 2.11 and 2.15 Å; nearest metal Ga at 2.95 Å", "moved_from_there_Å": 0.33, "s_electrons_gained_in_r²SCAN": 0.07, "initial-state_shift_in_r²SCAN_eV": 0.0, "of_which_the_change_from_the_perfect_film_eV": 0.46, "shift_with_the_hole_eV": {"r²SCAN": -0.58, "LAK": -0.61, "HSE06": -0.66}}, {"line": "Ga 2p of atom 30", "is": "a metal that gains s electrons but holds little of the trapped ones", "neighbours": "O at 1.84, 1.85, 1.86 and 1.89 Å; nearest metal Ga at 2.96 Å", "from_the_defect_Å": 2.4, "in_the_perfect_film": "O at 1.91, 1.92, 1.92, 1.96 and 1.99 Å; nearest metal In at 2.95 Å", "moved_from_there_Å": 0.45, "s_electrons_gained_in_r²SCAN": 0.05, "initial-state_shift_in_r²SCAN_eV": 0.3, "of_which_the_change_from_the_perfect_film_eV": 0.55, "shift_with_the_hole_eV": {"r²SCAN": 0.1, "LAK": 0.13, "HSE06": 0.08}}], "other_atoms_within_4_Å": {"columns": "the atom (and its neighbours), its distance from the defect in Å, its initial-state shift in r²SCAN, and the change in that from the perfect film, in eV", "rows": ["Zn 63 (3 O, was 4 O) 1.67 0.64 0.74", "O 120 (In2Ga, was In2GaZn) 2.61 -0.03 0.36", "Zn 45 (3 O) 2.88 0.21 -0.05", "O 114 (InGaZn) 2.89 0.04 0.20", "O 83 (InZn3) 2.92 0.58 0.11", "O 117 (Ga2Zn) 3.11 -0.01 0.08", "O 104 (In2Zn) 3.11 -0.47 -0.24", "In 9 (5 O) 3.24 0.39 0.20", "O 118 (In2Zn) 3.24 -0.40 0.10", "In 5 (6 O) 3.39 0.13 0.08", "O 102 (InGa2Zn, was Ga2Zn) 3.50 0.49 0.38", "O 77 (In3Zn) 3.52 -0.35 -0.06", "O 100 (In2GaZn) 3.53 -0.18 -0.11", "Ga 37 (4 O) 3.67 -0.14 0.16", "O 78 (In2Ga2) 3.69 -0.06 0.19", "Zn 62 (4 O) 3.75 0.36 0.24", "O 122 (In4) 3.81 -0.23 0.00", "O 81 (In2Zn) 3.91 -0.27 -0.02", "Ga 33 (5 O) 3.91 0.42 0.16"]}, "initial-state_shifts_in_r²SCAN_of_the_cell's_90_O": {"mean_change_from_the_perfect_film_of_the_13_within_4_Å_eV": 0.11, "greatest_eV": {"here": 1.13, "at_the_same_sites_in_the_perfect_film": 1.14}, "number_over_+0.8_eV": {"here": 1, "at_the_same_sites_in_the_perfect_film": 1}}, "mean_seconds_for_one_hole_on_16_vCPUs,_with_the_last_two_starting_from_r²SCAN's_orbitals": {"the start in PBEsol": 238, "r²SCAN": 388, "LAK": 482, "HSE06": 2728}, "run_times": ["r²SCAN ground state, with core levels and field gradients, in VASP, 2 runs (160 to 161 atoms): 555 to 653 s each on 16 vCPUs (AMD EPYC, Intel Xeon).", "single points with a core hole in r²SCAN, then LAK, then HSE06, in VASP, 3 runs (160 atoms): 3,724 to 4,025 s each on 16 vCPUs (AMD EPYC, Intel Xeon).", "LAK ground state, with core levels and field gradients, in VASP (160 atoms): 830 s on 16 vCPUs (AMD EPYC).", "HSE06 ground state, with core levels and field gradients, in VASP (160 atoms): 2,407 s on 16 vCPUs (Intel Xeon)."]}